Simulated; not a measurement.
{"formula": "C9H4I2OS2", "space_group": "P2_1/c", "property": "Bader charges", "method": {"name": "r²SCAN+rVV10, with Bader's analysis of the density", "program": "our DFT code", "known_error": "In our tests on over 100 crystals, our DFT code's and VASP's mean charges of an element differed by 0.01 e in the median, and by about 0.3 e at most, in perchlorates, where our DFT code's match a calculation with all the electrons."}, "notes": ["Sites are numbered by element in the order of the structure's list, and are given only where an element's atoms differ by 0.05 e or more.", "A Bader charge is not an oxidation state: in a salt it's usually smaller, and in an alloy it also counts how the atoms share the space.", "Our own script averages the atoms' charges, and gives any maximum of the density on a bond between two like atoms of a non-metal or metalloid to those atoms.", "The values leave out spin–orbit coupling.", "The remaining notes are on the crystal's structure and ground state.", "In a crystal of molecules, the gap in r²SCAN+rVV10 was typically 35 to 45% narrower than by G₀W₀ in our tests."], "structure": {"cell": {"a": 10.045, "b": 11.331, "c": 12.358, "beta": 124.47}, "sites": [["C", "4e", 0.0044, 0.2309, 0.179], ["C", "4e", 0.0636, 0.7086, 0.2536], ["C", "4e", 0.1584, 0.6037, 0.295], ["C", "4e", 0.1626, 0.5496, 0.3972], ["C", "4e", 0.2316, 0.5549, 0.2294], ["C", "4e", 0.3077, 0.6381, 0.1886], ["C", "4e", 0.3416, 0.6146, 0.0964], ["C", "4e", 0.3777, 0.7475, 0.2541], ["C", "4e", 0.464, 0.6978, 0.7144], ["H", "4e", 0.0433, 0.7367, 0.6738], ["H", "4e", 0.0835, 0.1973, 0.6923], ["H", "4e", 0.3667, 0.7178, 0.8303], ["H", "4e", 0.4651, 0.118, 0.7496], ["O", "4e", 0.2325, 0.0519, 0.7129], ["S", "4e", 0.0525, 0.6264, 0.4399], ["S", "4e", 0.4578, 0.7229, 0.0936], ["I", "4e", 0.2599, 0.0217, 0.4618], ["I", "4e", 0.3006, 0.0929, 0.0106]], "relaxed_in": "r²SCAN+rVV10", "starting_structure": "a measured one from the Crystallography Open Database"}, "values": {"mean_charges_e": {"C": -0.05, "H": 0.13, "O": -1.19, "S": 0.34, "I": 0.23}, "charges_of_unlike_sites_e": {"C1": -0.29, "C2": -0.01, "C3": 0.01, "C4": -0.47, "C5": 1.03, "C6": 0.01, "C7": -0.47, "C8": -0.02, "C9": -0.27, "H1": 0.08, "H2": 0.18, "H3": 0.09, "H4": 0.16}, "mean_basin_volumes_Å3": {"C": 10.8, "H": 6.0, "O": 17.4, "S": 25.3, "I": 45.1}}, "ground_state": {"method": "r²SCAN+rVV10", "program": "our DFT code", "energy_above_hull_meV_per_atom": 320, "magnetic_order": "none"}, "notes_on_the_results": {"notes": ["The basins leave out 4% of the cell, where the density is under 0.001 electrons per bohr³."]}, "run_times": {"this_property": ["Our DFT code, r²SCAN+rVV10 single point with Bader charges (72 atoms, 36 k-points): 70 s on 16 vCPUs (Intel Xeon)."]}}